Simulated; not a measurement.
{"property": "capture of carriers at a defect's level", "host": "wurtzite AlN", "formula": "AlN", "space_group": "P6_3mc", "defect": "Hf on a site of Al next to a vacancy of Al", "symbol": "Hf_Al–v_Al", "level": "(+2/+1)", "series": ["Capture at the levels of Hf_Al–v_Al in wurtzite AlN", "Capture at the (+2/+1) level of Hf_Al in wurtzite AlN, alone and with a neighbouring defect", "Capture at the (+2/+1) level of v_Al in wurtzite AlN, alone and with a neighbouring defect"], "method": "Every value is calculated by DFT, and not measured, in our plane-wave PAW DFT code. Each is under its method's name: the screened hybrid HSE06; DD-r²SCAN, which is r²SCAN with a share of 1/ε∞ = 0.236 of unscreened exact exchange; the middle-range hybrid HISS; or plain r²SCAN, whose gap is too narrow. The cell has 160 sites, on r²SCAN's lattice, with one mean-value k-point and smooth cutoffs centred on 480 eV (HSE06 and HISS) and 510 eV (DD-r²SCAN and r²SCAN). Each charge's start came from a search of many sites, shapes and spins in r²SCAN and HSE06, on an earlier build. HSE06 relaxed those starts. To find two states that a downhill path joins, one charge's structure is then given the other charge and relaxed. Each method relaxed both states at those spins, and followed each along the line through the minima, with closed shells kept unpolarised. Lower electronic states were searched for at both minima's structures, and not at the other points. The points take a looser SCF tolerance than the default, which moved a test's energy by under 0.2 meV. Where the carrier leaves its orbital on the defect, the difference of the two curves is extended as a straight line. Levels have Kumagai and Oba's correction (Phys. Rev. B 89, 195205), and count from that method's own band edges. The ions beyond the cell are added, as a second vibration that a point charge displaces, to the relaxation energies, Huang–Rhys factors, light, barriers and cross-sections. Cross-sections follow Alkauskas, Yan and Van de Walle (Phys. Rev. B 90, 075202), on each method's anharmonic curves. All take HSE06's electron–phonon coupling with the bands within 26 meV of the edge, uncorrected for the cell's charge, and a point charge's Sommerfeld factor at HSE06's harmonic mean mass. That analysis is by our own code. There is no spin–orbit coupling, dispersion term, vibrational entropy or narrowing of the gap by vibrations.", "lab_check": {"result": "This kind missed most of the marks that were set before it was compared with measurements. Only its levels passed. The figures are HSE06's, mostly for Si, Ge and GaN, and no gate oxide or silicon nitride was checked.", "levels": "Passed in HSE06 and DD-r²SCAN, and missed in the other two. 55 of 57 were found, and missed by 0.13 eV on average (10% of the gap), and by up to 0.67. DD-r²SCAN's missed by 0.13, HISS's by 0.18 and r²SCAN's by 0.28. Differences within a host missed by 0.14 eV, which is 90% of their mean size, though those over 0.2 eV had the right sign in 93% of pairs. The only three in oxides (Ga₂O₃ and ZnO) were all about 0.4 eV too shallow (34 to 71% of their depth). HSE06's gaps of GaN and AlN are 8% too narrow, and the other hybrids' 5 to 16% too wide. Oxides' gaps may be further off.", "relaxation_energies": "Missed. 20 were too large by 0.17 eV on average (53% of the measured mean), as an offset and not a factor, and the other hybrids' were larger still. In GaN about 0.07 eV of that comes from how the measured ones are defined. Changes within a host were good to 28%, and those over 0.1 eV had the right sign in 96% of pairs. Ten phonon energies were 37% too low, largely as they leave out the ions beyond the cell.", "light": "Missed. All 16 energies were too low, by 0.45 eV on average (17%; DD-r²SCAN's missed by 12% and HISS's by 11%) and by up to 1.3 in ZnO, though changes over 0.2 eV within a host all had the right sign. Ten widths in GaN were within 11% on average, but their order was unreliable.", "cross_sections": "Missed badly. 30 of 44 got a value. The 16 that release under three times their relaxation energy were off by a median factor of 10, and by up to 10⁵. The other 14 were off by a median factor of about 6,000, and by up to 10¹⁰ or more, nearly all too low, as were all 7 at attractive centres.", "barriers": "Missed. The cross-sections' own had a value for only 11, which missed by 0.02 eV on average, or as much as their size. Of the 16 classical barriers on the curves, 8 were under 0.1 eV, and the rest were 0.12 to 2.3 eV. So a high barrier or a small cross-section here doesn't show that the real capture is slow."}, "known_error": "A random sample, of 69 levels of 25 defects, was repeated in HSE06 in a cell about twice as large, at one k-point. In gaps over 2 eV the levels moved by 0.3% of the gap on average, the relaxation energies by 1.5% of their mean and the barriers by 5% of theirs. In narrower gaps those were 1.3%, 7% and 27%, the last mostly in a few cases. Cross-sections typically moved under twofold, but at worst by over 10⁵ (in Ge). By the later, fuller set of those repeats, about one in nine distances between the minima, and one in seven Huang–Rhys factors, moved by 10% or more. Searching 26 crossings in all coordinates changed their barriers by about 20% of their mean, and lowered 5 by over 0.1 eV. In a small cell, VASP's HSE06 repeated 172 sums of the two relaxation energies to 0.3% of their mean in the wider gaps, and to 0.5% in the narrower. In one more it ended in another electronic state, and was 55% higher. A barrier that rests on an extended curve is rough. Searching 61 defects again, with three times the random moves, found a lower state at 7 of their 183 stable charges (4%).", "definitions": "Q is the mass-weighted distance along the straight line from the higher charge's minimum (x = 0) to the lower's (x = 1). A charge's relaxation energy is its energy at the other's structure above its own minimum. Its phonon energy is from the cell's curvature along Q about that minimum, and its Huang–Rhys factor counts the phonons in its relaxation. A barrier on the curves is the least classical energy at which the two states meet, with the carrier at its band's edge. Tunnelling or a crossing off the line can make a real activation energy far lower, and a repulsive centre's field adds to it. Marcus's is (released − λ)²/4λ, for the mean relaxation energy λ, where the two are within twofold. A capture is inverted if it releases more than the final charge's relaxation energy. Light's energies are vertical ones, between the level and that band's edge. They're given where they lie in the gap and both charges keep the carrier on the defect, and don't show that it glows. A width is at half height, for a Gaussian. It takes one vibration along the line for all those in the cell, and so is narrower than they would give wherever soft and stiff ones both take part. A cross-section is for direct capture by many phonons alone, into one final structure, and is the coefficient over √(3kT/m), with the density-of-states mass. It leaves out capture through excited or hydrogen-like states, other vibrations, Auger capture and light, so a real one can be far larger. The carrier is taken to be in its band, though many oxides trap holes by themselves. A host's atom between the sites, with an empty site beside it, has sometimes just swung aside by about 1 Å, with its bonds whole. A small v is a vacancy.", "notes_with_values_in_HSE06_unless_they_name_another_method": ["Some of these results are doubtful; see the notes after them."], "band_gap_eV": {"HSE06": 5.59, "DD-r²SCAN": 6.65, "HISS": 6.62, "r²SCAN": 4.91}, "level_above_valence_band_eV": {"HSE06": 0.1, "DD-r²SCAN": 0.64, "HISS": 0.6, "r²SCAN": -0.43}, "distance_between_the_minima_u½Å": {"HSE06": 1.84, "DD-r²SCAN": 1.94, "HISS": 2.06, "r²SCAN": 1.4}, "longest_move_of_an_atom_Å": {"HSE06": 0.15, "DD-r²SCAN": 0.14, "HISS": 0.13, "r²SCAN": 0.14}, "part_of_each_relaxation_energy_from_ions_beyond_the_cell_eV": 0.2, "states": [{"charge": 2, "net_spin_μB": 2, "structure_in_HSE06": "One Hf lies on a 4-fold site of Al, with 5 N at 2.01 to 2.91 Å. A 4-fold site of Al is empty, 3.13 Å from the Hf."}, {"charge": 1, "net_spin_μB": 3, "structure_in_HSE06": "One Hf lies on a 4-fold site of Al, with 4 N at 1.97 to 2.05 Å. A 4-fold site of Al is empty, 3.02 Å from the Hf."}], "electron_capture": {"reaction": "Hf_Al–v_Al(+2) + e⁻ → Hf_Al–v_Al(+1)", "centre": "attractive", "energy_released_eV": {"HSE06": 5.5, "DD-r²SCAN": 6.01, "HISS": 6.02, "r²SCAN": 5.34}}, "hole_capture": {"reaction": "Hf_Al–v_Al(+1) + h⁺ → Hf_Al–v_Al(+2)", "centre": "repulsive", "energy_released_eV": {"HSE06": 0.1, "DD-r²SCAN": 0.64, "HISS": 0.6, "r²SCAN": -0.43}}, "agreement_between_methods": {"the_level_lies": {"in the gap's lower half": "HSE06, DD-r²SCAN and HISS", "outside the gap": "r²SCAN"}}, "atoms_in_HSE06": {"bonds_and_near_distances_that_change_most_Å_from_+2_to_+1": ["N8–Hf1 2.912 → 3.053", "N4–N6 3.559 → 3.435", "N7–N4 3.570 → 3.446", "N4–N5 3.363 → 3.265", "N4–Hf1 2.064 → 1.969", "N4–Al1 1.886 → 1.842", "N4–Al2 1.888 → 1.844", "N2–Hf1 2.013 → 2.047", "N9–Al1 1.869 → 1.898"], "shortest_distances_between_a_vacancy's_neighbours_Å": ["N–N 3.36 → 3.26 (3.07 in the perfect crystal)", "N–N 3.48 → 3.49 (3.07 in the perfect crystal)", "N–N 3.48 → 3.50 (3.07 in the perfect crystal)", "N–N 3.56 → 3.43 (3.11 in the perfect crystal)", "N–N 3.57 → 3.45 (3.11 in the perfect crystal)", "N–N 3.54 → 3.55 (3.11 in the perfect crystal)"], "columns": "atom | place at x = 0, in Å from the defect's middle | move to x = 1, in Å | moments at x = 0 and 1, in μB | Bader charges likewise", "nearest_atoms": ["Hf1 | -0.77 0.45 -1.29 | 0.01 -0.01 0.11 | 0.05 0.01 | 2.40 2.37", "N1 | -2.45 -0.51 -1.84 | 0.01 0.01 0.01 | 0.00 0.00 | -2.26 -2.28", "N2 | 0.91 -0.53 -1.83 | 0.01 -0.01 -0.01 | 0.04 0.01 | -2.25 -2.30", "N3 | -0.78 2.38 -1.84 | 0.00 -0.01 0.01 | 0.00 0.00 | -2.26 -2.29", "N4 | -1.02 0.59 0.76 | 0.13 -0.08 0.03 | 0.69 0.10 | -1.60 -2.07", "N5 | 0.76 -0.44 3.42 | 0.01 0.00 0.01 | -0.69 0.70 | -1.75 -1.78", "N6 | 2.54 0.58 0.61 | 0.00 0.00 -0.01 | 0.73 0.72 | -1.74 -1.76", "N7 | 0.77 -2.49 0.60 | 0.00 0.00 -0.01 | 0.73 0.73 | -1.74 -1.75", "N8 | -0.78 0.45 -4.20 | 0.00 0.00 -0.03 | 0.00 0.00 | -2.47 -2.48", "Al1 | -2.44 -0.50 1.36 | 0.07 0.05 -0.04 | 0.03 0.01 | 2.48 2.48", "Al2 | -0.79 2.36 1.36 | -0.01 -0.09 -0.04 | 0.03 0.01 | 2.48 2.48", "N9 | -2.35 -2.24 0.69 | -0.01 0.01 0.00 | 0.00 0.00 | -2.48 -2.48"]}, "host_crystal": {"primitive_cell_Å": ["3.1071 0.0000 0.0000", "-1.5536 2.6908 0.0000", "0.0000 0.0000 4.9789"], "supercell_matrix": [[-4, 0, 0], [1, -2, 2], [2, 5, 0]], "nearest_image_Å": 12.4, "means_over_directions_in_r²SCAN": {"optical_permittivity": 4.24, "static_permittivity": 8.23, "mean_longitudinal_optical_phonon_meV": 113}, "masses_of_one_band_and_valley_in_HSE06": {"electron": {"density_of_states": 0.3, "harmonic_mean": 0.3}, "hole": {"density_of_states": 1.6, "harmonic_mean": 0.64}}}, "notes_on_the_results": {"notes_with_values_in_HSE06_unless_they_name_another_method": ["In the search for starts Hf_Al–v_Al(+2) had another spin within 0.1 eV, so its spin is undecided.", "Hf_Al–v_Al(+2) has opposed moments, and may be a broken-symmetry stand-in for its true spin state.", "In the search for starts Hf_Al–v_Al(+1) had another spin within 0.1 eV, so its spin is undecided.", "In the search for starts this pair at +2 lay above its separated parts at every Fermi level, so there it isn't bound, and would last only while they can't move.", "In HSE06, DD-r²SCAN, HISS and r²SCAN the carrier couldn't be followed, since in HSE06 another atom's moment also reverses between the two states, so there are no curves.", "In r²SCAN the level lies outside the gap, so one of the two charges would give up its carrier to a band."]}, "run_times": ["HSE06 relaxation and search for lower electronic states in our DFT code, 3 runs (159 atoms): 22 to 30 s each on one H100.", "HSE06 in our DFT code: both charges' relaxations, the points of both curves, and the searches for lower electronic states (159 atoms): 259 s on one H100.", "HSE06 relaxation of the perfect supercell, and band edges in the primitive cell, in our DFT code (160 atoms): 16 s on one H200.", "HSE06 electron–phonon couplings with the band edges in our DFT code (159 atoms): 56 s on one H100.", "DD-r²SCAN in our DFT code: both charges' relaxations, the points of both curves, and the searches for lower electronic states (159 atoms): 227 s on one H100.", "DD-r²SCAN relaxation of the perfect supercell, and band edges in the primitive cell, in our DFT code (160 atoms): 17 s on one H200.", "HISS in our DFT code: both charges' relaxations, the points of both curves, and the searches for lower electronic states (159 atoms): 226 s on one H100.", "HISS relaxation of the perfect supercell, and band edges in the primitive cell, in our DFT code (160 atoms): 34 s on one H200.", "r²SCAN in our DFT code: both charges' relaxations, the points of both curves, and the searches for lower electronic states (159 atoms): 767 s on 32 vCPUs (AMD EPYC 9755).", "r²SCAN relaxation of the perfect supercell, and band edges in the primitive cell, in our DFT code (160 atoms): 12 s on one H200."]}